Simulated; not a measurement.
{"formula": "BaPrMn2O6", "space_group": "P4/mmm", "property": "electric field gradients and quadrupole couplings", "method": {"name": "r²SCAN+U (U = 1.7 eV on Mn)", "program": "our DFT code", "known_error": "In our tests on 74 crystals, none a known magnet or with a U, 83 quadrupole couplings lay typically 10% from the measured ones, but small ones can be far off, and in four salts with nearly degenerate d orbitals Fe's Mössbauer splittings were mostly 1.6 to 3 times too large."}, "notes": ["The gradients are those of the magnetic state, whose order, uneven filling of the orbitals or slight distortion can give a site a gradient or an asymmetry that the structure's symmetry forbids.", "In our tests on five metals of lanthanides with 4f in the core, each relaxed in both codes, our DFT code's and VASP's gradients at atoms other than the lanthanide and Pt differed by up to a quarter, and small ones and their asymmetries by more.", "The remaining notes are on the crystal's structure and ground state.", "Pr is calculated as trivalent, with its 4f electrons held in the core, so their moment and levels are left out. Its PAW file is pslibrary's, regenerated with an added f projector that was set by agreement with VASP.", "r²SCAN+U can choose the wrong magnetic order, or give one to a crystal that really has none."], "caution": "Some of these results are doubtful; see the notes after them.", "values": {"sites": null}, "structure": {"cell": {"a": 3.903, "c": 7.797}, "sites": [["Ba", "1a", 0, 0, 0], ["Pr", "1b", 0, 0, 0.5], ["Mn", "2h", 0.5, 0.5, 0.2528], ["O", "1c", 0.5, 0.5, 0], ["O", "1d", 0.5, 0.5, 0.5], ["O", "4i", 0, 0.5, 0.2712]], "relaxed_in": "r²SCAN+U (U = 1.7 eV on Mn)", "starting_structure": "a calculated one from the Materials Project"}, "ground_state": {"method": "r²SCAN+U", "program": "our DFT code", "energy_above_hull_meV_per_atom": 1, "magnetic_order_without_4f_moments": "ferromagnetic"}, "notes_on_the_results": {"notes": ["The gradients are for atoms at rest. Vzz is the tensor's principal value of largest size, in 10²¹ V/m², and η its asymmetry. C_Q is the size of eQVzz/h, for ⁵⁵Mn, which has spin 5/2 and Q = +330 mb (Stone, IAEA, INDC(NDS)-0833, 2021). A site's number counts its element's sites in the structure's order. None is given as a value, since a gradient at Mn didn't settle.", "The gradient at Mn didn't settle, since its Vzz of about −0.43 changes by 0.29 on a coarser mesh of k-points.", "Vzz at other sites: Ba +4.04, Pr −1.79, O1 +11.0, O2 +9.65, O3 +9.71. Vzz at Pr is unsure, since the 4f electrons are frozen as a round shell, which leaves out their own gradient.", "At another element's site that isn't called unsure, a coarser mesh of k-points may change the gradient by up to a quarter, or by 0.04 × 10²¹ V/m² where it is small.", "The remaining notes are on the crystal's structure and ground state.", "The Mn ions lie on a symmetry axis and, by a rough count from the net moment, may have their d level partly filled, and no run started from a Jahn–Teller distortion that alternates from ion to ion. So r²SCAN+U could have missed a gap that needs such a distortion, or an order of the orbitals or charges.", "The electrons with a U may settle in several states, and this is the lowest that a search found in this cell.", "The crystal comes out as a metal with its U, which suits insulators: a U favours moments, and an order of charges or orbitals that would open a gap can be missed."]}, "run_times": {"this_property": ["Our DFT code, r²SCAN+U single point with electric field gradients, 2 runs (10 atoms, spin-polarised): 33 s (1,536 k-points) and 50 s (3,150 k-points) on 16 vCPUs (AMD EPYC)."]}}